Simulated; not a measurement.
{"formula": "Ni12GeB5", "space_group": "Immm", "property": "relaxed structure and formation energy", "method": {"name": "r²SCAN", "program": "dft", "known_error": "On alloys and other crystals with few anions or none in our tests, it missed measured formation enthalpies by 0.05 eV per atom and volumes by 1.5% on average. Its competing phases and elements may have used any of our builds. Put on one zero, their energies agreed within 0.13 meV per atom in nine of ten, but about one magnetic run in fifty ended in another state."}, "notes": ["A learned potential took the relaxation's first steps, and DFT finished it. No distortion of lower symmetry was looked for, except any that an order of spins or orbitals brings, so the crystal may be unstable against one.", "The hull is built from a list of measured and predicted phases of these elements, in the same method. Most of those were relaxed by a learned potential and then loosely by DFT, which in a few left the potential's cell as it was.", "In our tests the cohesive energies of 22 transition metals missed by 0.4 eV per atom on average, and a compound carries its elements' errors in proportion.", "The states at the Fermi level are averaged over about 0.1 eV.", "A label such as Ni1 counts that element's sites, in the structure's order.", "The formation energy is relative to ferromagnetic fcc Ni, diamond Ge and α-rhombohedral B.", "Our list of phases has no other structure of this formula, so none was compared."], "structure": {"cell": {"a": 6.628, "b": 6.667, "c": 7.478}, "sites": [["Ni", "8l", 0, 0.1855, 0.2724], ["Ni", "8m", 0.3138, 0, 0.1744], ["Ni", "8n", 0.2158, 0.3175, 0], ["Ge", "2a", 0, 0, 0], ["B", "2c", 0.5, 0.5, 0], ["B", "4h", 0, 0.3459, 0.5], ["B", "4j", 0.5, 0, 0.3809]], "relaxed_in": "r²SCAN", "before_relaxation": {"source": "a calculated one from the Alexandria database", "space_group": "Immm", "cell": {"a": 6.705, "b": 6.747, "c": 7.535}, "sites": [["Ni", "8l", 0, 0.1851, 0.2734], ["Ni", "8m", 0.314, 0, 0.1753], ["Ni", "8n", 0.2169, 0.3177, 0], ["Ge", "2a", 0, 0, 0], ["B", "2c", 0.5, 0.5, 0], ["B", "4h", 0, 0.3477, 0.5], ["B", "4j", 0.5, 0, 0.3824]]}}, "values": {"formation_energy_eV_per_atom": -0.251, "energy_above_hull_meV_per_atom": 35, "cohesive_energy_eV_per_atom": 5.29, "band_gap_eV": 0.0, "states_at_fermi_level_per_eV_per_atom": 0.51, "unenhanced_sommerfeld_coefficient_mJ_per_K2_per_mol_of_atoms": 1.21, "density_g_per_cm3": 8.35, "volume_Å3_per_atom": 9.18, "magnetic_order": "none", "dimensions_of_bonding": 3, "is_polar": false, "nearest_neighbours_Å": {"B–B": 1.78, "Ni–B": 1.98, "Ni–Ge": 2.38}, "neighbours": {"Ni1": "3 B (1 at 2.01, 1 at 2.10 and 1 at 2.39 Å, the nearest two 68° apart), 1 Ge at 2.38 Å and 9 Ni at 2.47 to 2.64 Å", "Ni2": "3 B (1 at 1.98 and 2 at 2.07 Å), 1 Ge at 2.45 Å and 10 Ni at 2.47 to 2.73 Å", "Ni3": "4 B (2 at 2.08, 1 at 2.18 and 1 at 2.24 Å), 9 Ni at 2.43 to 2.73 Å and 1 Ge at 2.55 Å", "Ge": "12 Ni (4 at 2.38, 4 at 2.45 and 4 at 2.55 Å) [icosahedron]", "B1": "8 Ni (4 at 2.10 and 4 at 2.24 Å) and 2 B at 2.31 Å", "B2": "8 Ni (2 at 2.01, 4 at 2.07 and 2 at 2.18 Å) and 2 B at 2.05 and 2.31 Å", "B3": "1 B at 1.78 Å and 8 Ni (2 at 1.98, 4 at 2.08 and 2 at 2.39 Å)"}, "lowest_mixture_of_other_formulas": [{"formula": "Ni2B", "space_group": "I4/mcm", "share_of_atoms": 0.75, "formation_energy_eV_per_atom": -0.288, "structure_is_from": "the Materials Project"}, {"formula": "Ni6Ge2B", "space_group": "P-62m", "share_of_atoms": 0.25, "formation_energy_eV_per_atom": -0.281, "structure_is_from": "the Materials Project"}], "energy_above_that_mixture_meV_per_atom": 35}, "notes_on_the_results": {"notes": ["The relaxed crystal is itself among the listed phases, one from Alexandria.", "No lower state came from starting with parallel or opposed spins."]}, "run_times": {"relaxation_and_ground_state": ["The learned potential PET-OMat, first guess at the structure, which DFT may not use (18 atoms): 10 s on 4 vCPUs (AMD EPYC).", "r²SCAN single point, 2 runs (18 atoms): 12 s (192 k-points, light settings) and 18 s (4×4×4 k-mesh, spin-polarised) on 4 vCPUs (AMD EPYC).", "r²SCAN single point, 9 runs: from 9 s to 23 s (both of those: 18 atoms, 192 k-points, spin-polarised, light settings) on 16 vCPUs, summing to 2.0 min.", "r²SCAN relaxation (18 atoms, 6×6×6 k-mesh, 7 steps): 16 s on 16 vCPUs (AMD EPYC).", "r²SCAN single point with band energies (18 atoms, 288 k-points, bands at 244 k-points): 26 s on 16 vCPUs (Intel Xeon).", "Together these used 46 vCPU-minutes."]}}